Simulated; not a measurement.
{"formula": "MnHfO4", "space_group": "P2/c", "property": "Bader charges", "method": {"name": "r²SCAN+U (U = 1.7 eV on Mn), with Bader's analysis of the density", "program": "our DFT code", "known_error": "In our tests on over 100 crystals, our DFT code's and VASP's mean charges of an element differed by 0.01 e in the median, and by about 0.3 e at most, in perchlorates, where our DFT code's match a calculation with all the electrons."}, "notes": ["A Bader charge is not an oxidation state: in a salt it's usually smaller, and in an alloy it also counts how the atoms share the space.", "Our own script averages the atoms' charges, and gives any maximum of the density on a bond between two like atoms of a non-metal or metalloid to those atoms.", "The values leave out spin–orbit coupling.", "The remaining notes are on the crystal's structure and ground state.", "In our tests on oxides, the gap in r²SCAN with a U missed measured ones by 0.5 eV on average, and was about as often too wide as too narrow.", "r²SCAN+U can choose the wrong magnetic order, or give one to a crystal that really has none."], "values": {"mean_charges_e": {"Mn": 2.04, "Hf": 2.75, "O": -1.2}, "mean_basin_volumes_Å3": {"Mn": 6.7, "Hf": 9.8, "O": 11.3}}, "structure": {"cell": {"a": 4.744, "b": 5.22, "c": 5.016, "beta": 97.87}, "sites": [["Mn", "2e", 0, 0.1629, 0.25], ["Hf", "2f", 0.5, 0.7132, 0.25], ["O", "4g", 0.23, 0.0826, 0.9757], ["O", "4g", 0.259, 0.4033, 0.4015]], "relaxed_in": "r²SCAN+U (U = 1.7 eV on Mn)", "starting_structure": "a calculated one from the Alexandria database"}, "ground_state": {"method": "r²SCAN+U", "program": "our DFT code", "energy_above_hull_meV_per_atom": 50, "magnetic_order": "antiferromagnetic"}, "run_times": {"this_property": ["Our DFT code, r²SCAN+U single point with Bader charges (24 atoms, 168 k-points, spin-polarised): 38 s on 16 vCPUs (AMD EPYC)."]}}